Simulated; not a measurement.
{"formula": "BaSr3Zn8", "space_group": "P3m1", "property": "relaxed structure and formation energy", "method": {"name": "r²SCAN", "program": "dft", "known_error": "On alloys and other crystals with few anions or none in our tests, it missed measured formation enthalpies by 0.05 eV per atom and volumes by 1.5% on average. Its competing phases and elements may have used any of our builds. Put on one zero, their energies agreed within 0.13 meV per atom in nine of ten, but about one magnetic run in fifty ended in another state."}, "notes": ["A learned potential took the relaxation's first steps, and DFT finished it. No distortion of lower symmetry was looked for, except any that an order of spins or orbitals brings, so the crystal may be unstable against one.", "The hull is built from a list of measured and predicted phases of these elements, in the same method. Most of those were relaxed by a learned potential and then loosely by DFT, which in a few left the potential's cell as it was.", "The states at the Fermi level are averaged over about 0.1 eV.", "A label such as Sr1 counts that element's sites, in the structure's order.", "The formation energy is relative to bcc Ba, fcc Sr (ferromagnetic in r²SCAN, unlike the real metal; the moments lower that metal by about 8 meV per Sr atom) and hcp Zn.", "Our list of phases has no other structure of this formula, so none was compared."], "structure": {"cell": {"a": 5.963, "c": 8.94}, "sites": [["Ba", "1a", 0, 0, 0], ["Sr", "1a", 0, 0, 0.4024], ["Sr", "1b", "1/3", "2/3", 0.5015], ["Sr", "1b", "1/3", "2/3", 0.9019], ["Zn", "1c", "2/3", "1/3", 0.4476], ["Zn", "1c", "2/3", "1/3", 0.9507], ["Zn", "3d", 0.5166, 0.4834, 0.2029], ["Zn", "3d", 0.8152, 0.1848, 0.697]], "relaxed_in": "r²SCAN", "before_relaxation": {"source": "a calculated one from the Alexandria database", "space_group": "P3m1", "cell": {"a": 5.986, "c": 9.147}, "sites": [["Ba", "1a", 0, 0, 0], ["Sr", "1a", 0, 0, 0.3993], ["Sr", "1b", "1/3", "2/3", 0.5019], ["Sr", "1b", "1/3", "2/3", 0.8976], ["Zn", "1c", "2/3", "1/3", 0.4459], ["Zn", "1c", "2/3", "1/3", 0.9485], ["Zn", "3d", 0.5112, 0.4888, 0.2014], ["Zn", "3d", 0.8202, 0.1798, 0.6948]]}}, "values": {"formation_energy_eV_per_atom": -0.185, "energy_above_hull_meV_per_atom": 56, "cohesive_energy_eV_per_atom": 1.78, "band_gap_eV": 0.0, "states_at_fermi_level_per_eV_per_atom": 0.52, "unenhanced_sommerfeld_coefficient_mJ_per_K2_per_mol_of_atoms": 1.23, "density_g_per_cm3": 5.57, "volume_Å3_per_atom": 22.94, "magnetic_order": "none", "dimensions_of_bonding": 3, "is_polar": true, "nearest_neighbours_Å": {"Zn–Zn": 2.66, "Sr–Zn": 3.25, "Ba–Zn": 3.31}, "neighbours": {"Ba": "12 Zn (3 at 3.31, 3 at 3.47 and 6 at 3.49 Å) and 4 Sr (3 at 3.55 and 1 at 3.60 Å)", "Sr1": "12 Zn (3 at 3.25, 3 at 3.47 and 6 at 3.48 Å), 3 Sr at 3.56 Å and 1 Ba at 3.60 Å", "Sr2": "12 Zn (3 at 3.27, 6 at 3.46 and 3 at 3.48 Å) and 4 Sr (3 at 3.56 and 1 at 3.58 Å)", "Sr3": "12 Zn (3 at 3.29, 3 at 3.47 and 6 at 3.50 Å), 3 Ba at 3.55 Å and 1 Sr at 3.58 Å", "Zn1": "6 Zn (3 at 2.68 and 3 at 2.71 Å) and 6 Sr (3 at 3.47 and 3 at 3.48 Å) [icosahedron]", "Zn2": "6 Zn at 2.74 Å, 3 Sr at 3.47 Å and 3 Ba at 3.47 Å [icosahedron]", "Zn3": "6 Zn (4 at 2.68 to 2.74 and 2 at 3.28 Å), 4 Sr (1 at 3.27, 1 at 3.29 and 2 at 3.48 Å) and 2 Ba at 3.49 Å [icosahedron]", "Zn4": "6 Zn (4 at 2.66 to 2.74 and 2 at 3.31 Å), 5 Sr (1 at 3.25, 2 at 3.46 and 2 at 3.50 Å) and 1 Ba at 3.31 Å [icosahedron]"}, "lowest_mixture_of_other_formulas": [{"formula": "SrZn2", "space_group": "Imma", "share_of_atoms": 0.75, "formation_energy_eV_per_atom": -0.246, "structure_is_from": "the Materials Project"}, {"formula": "Ba2Zn3", "space_group": "Immm", "share_of_atoms": 0.179, "formation_energy_eV_per_atom": -0.215, "structure_is_from": "Alexandria"}, {"formula": "BaZn5", "space_group": "Cmcm", "share_of_atoms": 0.071, "formation_energy_eV_per_atom": -0.26, "structure_is_from": "the Materials Project"}], "energy_above_that_mixture_meV_per_atom": 56}, "notes_on_the_results": {"notes": ["No lower state came from starting with parallel spins."]}, "run_times": {"relaxation_and_ground_state": ["The learned potential PET-MAD, first guess at the structure, which DFT may not use (12 atoms): 13 s on 4 vCPUs (AMD EPYC).", "r²SCAN single point, 4 runs (12 atoms): from 15 s (144 k-points, light settings) to 52 s (144 k-points, spin-polarised, light settings) on 4 vCPUs (Intel Xeon), summing to 2.2 min.", "r²SCAN single point (12 atoms, 450 k-points): 18 s on 16 vCPUs (Intel Xeon).", "r²SCAN relaxation (12 atoms, 240 k-points, 5 steps): 21 s on 16 vCPUs (Intel Xeon).", "r²SCAN single point with band energies (12 atoms, 240 k-points, bands at 117 k-points): 50 s on 16 vCPUs (Intel Xeon).", "Together these used 33 vCPU-minutes."]}}